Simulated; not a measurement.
{"title": "A matched pair for the selective deposition of HfO₂: HfCp(NMe₂)₃, with HCOOH as the inhibitor, on Ru(0001) and on HfO₂", "precursor": "HfCp(NMe₂)₃ [(cyclopentadienyl)tris(dimethylamido)hafnium]", "inhibitor": "HCOOH [formic acid]", "co-reactant": "H₂O [water]", "series": ["Selective deposition: HfCp(NMe₂)₃ [(cyclopentadienyl)tris(dimethylamido)hafnium], after each inhibitor, on two surfaces. The first is bare Ru(0001), and the second is amorphous HfO₂ with 6.7 OH per nm²"], "method": "Plane-wave PAW DFT, on periodic slabs. Learned potentials quenched any glass and proposed the poses and paths, and r²SCAN+rVV10 refined the lowest, so it gives the structures, bond lengths and charges. The other functionals' energies are single points on those structures, with hybrids only where the slab has a gap. A lower pose or path may exist, and only a few sorts of first reaction were searched. On a layer those were up to three sorts at what is left of the surface, and one attack on the inhibitor.", "known_errors": "Such calculations failed our test of whether they predict a measured selectivity. A kinetic rule, which we fixed beforehand, turned their energies into a call of growth on one surface, on the other, or with no selectivity. It was right for 22 of 50 published cases (44%), where always saying “no selectivity” is right for 25. Of the 25 selective cases it got 6 and had 3 backwards, and it called 9 of the other 25 selective. Where all the functionals agreed it was right for 19 of 38. On 24 further cases it got 11, as does that same guess. This tests the slabs, the energies and that rule together, and says nothing of any one energy's accuracy. The simpler comparisons of rates that are given here weren't tested themselves, and neither they nor the methods' agreement should be read as a forecast of whether or where a film grows. Each surface is one small, ideal patch, which is taken to stay as it is. A rate is that of the most reactive site that was found, however scarce, so a face with few such sites can seem as reactive as one with many. Steps, grain boundaries, dirt, later reactions, the precursor's decomposition in the gas and the growth of nuclei are left out, so a ratio of first steps' rates isn't a film's selectivity. This method's transition states missed our check against measurements: r²SCAN+rVV10 put 18 of 19, mostly of small molecules on silicon and metals, lower against the gas than experiments do, and was off by 0.38 eV on average (76% of their mean size, or 3.7 decades in a rate at 250 °C), and rev-vdW-DF2 by 0.30 eV (59%). A second check judged r²SCAN+rVV10's mean errors by pass marks that we fixed beforehand. Its measurements are mostly of small molecules, and its desorptions mostly of weakly bound ones, near 200 K. The 55 free-energy barriers to desorption from metals were 22% off, mostly too high, which passes, but is no better than guessing one value for all (rev-vdW-DF2 was 30% off, mostly too low, and misses). Without Au and Ag r²SCAN+rVV10's error is 32%, which would miss. The 31 on bare oxides and graphite were 18% off, which passes (rev-vdW-DF2 was 29% off, and misses). The 20 prefactors of desorption were 1.5 decades off, mostly too high, which only just passes, but is no better than guessing one value for all. The 16 free-energy barriers to a first reaction on metals were 26% off, mostly too low, which misses (rev-vdW-DF2 was 26% off, mostly too low, and misses). The 14 free-energy barriers to a layer's decomposition on metals were 51% off, mostly too high, which misses, and is no better than guessing one value for all (rev-vdW-DF2 was 50% off, and misses). The worst was four times too high, in a perfect layer that left its fragments no free site, and 3 more layers gave no value. The 10 chances that a precursor reacts at a collision were 4.2 decades off, too high in 8, which misses, and is no better than guessing one value for all (rev-vdW-DF2 was 4.0 decades off, too high in 8, and misses). About half of those references are our estimates from the dose that saturates a face, whereas the calculation is for its best site. The 12 chances that H₂ or CH₄ reacts at a collision with a metal were 1.6 decades off, too high in 12, which passes (rev-vdW-DF2 was 1.0 decades off, too high in 10, and passes). The 43 full layers' densities were 27% off, which misses. On metals the outcome was right for 42 of 43 molecules that react on heating, and 18 of 27 that leave whole, which misses. Another 5 of its slowest cases hadn't ended. No rate was checked for a precursor of Mo, Ru or Hf, on a native oxide, or for any precursor on a layer.", "definitions": "Energies are electronic ones, in eV, with no zero-point term. A binding energy, a top and a reaction energy count from the surface and the molecule apart, and are negative where they lie lower. A reaction's top is its highest saddle, or what stands in for one, and its products may lie higher still. Its barrier is that top above the whole molecule's bound state, as it's given. No barrier was searched between that state and the gas or a path's start, so the desorption barrier is taken as the binding's size. A reaction's values are those of the site where its path was followed, and its product may lie lower at another. A table of the fastest reaction's rates takes each method's own fastest at each temperature. But on a layer each reaction's way in from the gas was followed too, and gives the top where it's the harder step. A layer's loss counts from the intact layer, with any co-reactant apart. It's that of one of the better-held molecules, so a weaker one may go sooner, and the last ones later. A method that has no value for it is given r²SCAN+rVV10's in the fates. Those and the uptakes are a freshly dosed layer's, before any co-reactant. A star marks what is bound to the surface, and ·H a molecule or ligand that has taken up a hydrogen.", "rates": {"about": "Rates are by transition-state theory, from each named method's energies on r²SCAN+rVV10's structures, with a value for each temperature. The spread is the range of the methods' logarithms. rev-vdW-DF2 and optB88-vdW are close kin, so their agreement shows little. Gases are ideal, with their translation, rigid rotation, symmetry number and spin. Calculated vibrations are r²SCAN+rVV10's harmonic ones, of the whole molecule and of the surface's light atoms that it engages. A small imaginary one counts as real, and any under 50 cm⁻¹ is raised to that. Estimated vibrations come from a rule of ours, which turns a gas's rigid motions into soft vibrations and is fitted to calculated ones, so their prefactors are only typical ones. On 919 calculated states, most of them outside that fit, it misses the free energy's thermal part by 12% on average (about 13-fold in a rate at 280 °C), and by far more with bulky ligands, so it's shifted to match a like calculated state where there is one. For a bulky precursor that is bonded or reacting on an insulator's layer, that shift instead comes from fits of ours to how tightly its structure is held, made on about 4,000 calculated states. With each face left out in turn, they miss those states' thermal part by 5% on average (about threefold in a rate at 250 °C). They're less sure in the most crowded states, and at a top that is no saddle. On a conductor's layer the same fits are used, and are less sure, since they were made on insulators. They're corrected there by half of their mean miss on the clean face, for that precursor or else for others. Every site is taken to cover 0.2 nm², to match the calculated one, to ignore its neighbours and to trap each molecule that strikes it while it's empty. Desorption follows from that by detailed balance. “At once” marks a constant over kT/h, about 10¹³ s⁻¹, where this theory fails and no spread is given. A reaction's rate is how fast an unreacted site is converted for good, if that were its only reaction. A product can fall back until its by-product leaves, or until a further step uses it up, which is assumed to take a second. Only the time that a site spends unreacted is counted, so a rate can exceed that step's. A reaction with no barrier, whose product lies below the bound molecule, is taken straight from the gas, with no wait as that molecule, so its rate is an upper limit. A layer's group that leaves as a molecule counts as lost only once it's in the gas. An H atom that splits off an arriving molecule on a metal is assumed not to return. The rate includes the wait for a molecule, so it can't exceed the collisions, and methods that all reach that limit may still differ on the barrier. Tunnelling, other conformers and a weakly bound molecule's free gliding are left out, so the spread isn't the whole error. These are single steps on an ideal face, and not rates of growth.", "celsius": [150, 250, 350], "pressures_Pa": {"precursor": 10, "inhibitor": 100, "co-reactant": 100}}, "surfaces": {"Ru(0001)": {"is": "bare Ru(0001)", "work_function_eV": {"r²SCAN+rVV10": 5.15}}, "HfO₂": {"is": "amorphous HfO₂ with 6.7 OH per nm²", "note": "This is one patch of 1.2 nm² of one glass, whose sites differ from each other and from other patches'.", "slab's_band_edges_from_the_vacuum_eV": {"r²SCAN+rVV10": {"highest_filled": -5.69, "lowest_empty": -1.4}, "HSE06-D3(BJ)": {"highest_filled": -6.39, "lowest_empty": -1.07}}}}, "precursor_on_the_clean_surfaces": {"HfO₂": {"cell": "1.19 nm², 105 atoms before the gas, 1×1 k-points and 540 eV", "doubts": ["Some of these results are doubtful; see the notes after them."], "whole_molecule": {"held_by": "1 bond between its Hf and the face's O, 1 bond between its N and the face's Hf and 1 hydrogen bond between its N and the face's H", "shortest_distances_Å": {"its Hf to the face's O": 2.12, "its N to the face's Hf": 2.43, "its N to the face's H": 1.7}, "its_most_stretched_bond": "Hf–N, by 14%", "bader_charge_of_the_bound_molecule_e": 0.07, "binding_energy_eV": {"r²SCAN+rVV10": -1.75, "rev-vdW-DF2": -1.42, "optB88-vdW": -1.76, "HSE06-D3(BJ)": -1.78, "ωB97M-V": -1.88, "spread": "0.46 eV (26%)"}, "vibrations": "calculated"}, "fastest_reaction_by_r²SCAN+rVV10_at_250_C": {"equation": "O–H* + HfCp(NMe₂)₃ → O–Hf(C₅H₅)(NMe₂)₂* + HNMe₂", "doubts": ["Some of these results are doubtful; see the notes after them."], "sort": "exchange of its NMe₂ with the face's O–H", "lengths_at_its_top_Å": {"O–H, parting": 1.12, "H–N, forming": 1.45, "Hf–O, forming": 2.11}, "reaction_energy_with_the_by_product_in_the_gas_eV": {"r²SCAN+rVV10": -1.68, "rev-vdW-DF2": -1.4, "optB88-vdW": -1.63, "HSE06-D3(BJ)": -1.87, "ωB97M-V": -1.83, "spread": "0.47 eV (28%)"}, "the_same_with_the_product_settled_to_a_lower_form_which_the_rates_do_not_use_eV": {"r²SCAN+rVV10": -1.89, "rev-vdW-DF2": -1.62, "optB88-vdW": -1.85, "HSE06-D3(BJ)": -2.09, "ωB97M-V": -2.02, "spread": "0.47 eV (25%)"}, "desorption_barrier_of_the_by_product_eV": {"r²SCAN+rVV10": 0.79, "rev-vdW-DF2": 0.63, "optB88-vdW": 0.79, "HSE06-D3(BJ)": 0.6, "ωB97M-V": 0.87, "spread": "0.27 eV (34%)"}, "vibrations": "calculated", "log10_prefactor_per_second_at_250_C": 12.5, "notes_on_the_results": {"doubts": ["Another proposed path, which might be lower, came to nothing in DFT."]}}, "other_reactions": [{"equation": "HfCp(NMe₂)₃ → Hf(C₅H₅)(NMe₂)₂* + NMe₂*", "doubts": ["Some of these results are doubtful; see the notes after them."], "notes_on_the_results": {"doubts": ["No barrier was found.", "At 250 °C its product mostly falls back.", "Its path starts from a shallow minimum 1.08 eV above the bound molecule in r²SCAN+rVV10, so a molecule that has settled needs at least that much.", "On its path the molecule comes near its periodic image, so the values include that contact.", "Its reaction energy is that of a lower form of the product, to which no way was calculated."]}}, {"equation": "O–H* + HfCp(NMe₂)₃ → O–Hf(NMe₂)₃* + CpH", "doubts": ["Some of these results are doubtful; see the notes after them."], "r²SCAN+rVV10": {"reaction_energy_with_the_by_product_in_the_gas_eV": -0.36, "the_same_with_the_product_settled_to_a_lower_form_which_the_rates_do_not_use_eV": -1.19}, "notes_on_the_results": {"doubts": ["On its path the molecule comes near its periodic image, so the values include that contact."]}}], "notes_on_the_results": {"doubts": ["The face has rearranged under the bound molecule, in that 1 of its Hf–O bonds parted. The binding includes that, and no barrier to it was searched for."]}}}, "inhibitor_on_the_clean_surfaces": {"Ru(0001)": {"cell": "1.01 nm², 64 atoms before the gas, 3×3 k-points and 540 eV", "whole_molecule": {"held_by": "1 bond between its O and the face's Ru", "shortest_distances_Å": {"its O to the face's Ru": 2.16}, "its_most_stretched_bond": "O–H, by 4%", "bader_charge_of_the_bound_molecule_e": -0.06, "binding_energy_eV": {"r²SCAN+rVV10": -1.01, "rev-vdW-DF2": -0.82, "optB88-vdW": -0.84, "spread": "0.19 eV (19%)"}, "vibrations": "calculated", "desorption": {"log10_prefactor_per_second_at_250_C": 16.7, "log10_rate_constant_per_second": {"r²SCAN+rVV10": [5.4, 7.6, 9.0], "rev-vdW-DF2": [7.6, 9.3, 10.5], "optB88-vdW": [7.4, 9.2, 10.4], "spread": [2.2, 1.7, 1.5]}}}, "fastest_reaction_by_r²SCAN+rVV10_at_250_C": {"equation": "HCOOH → O₂CH* + H*, by O–H scission", "sort": "scission of its O–H bond", "lengths_at_its_top_Å": {"O–H, parting": 1.43}, "bader_charge_of_the_gas's_atoms_at_its_end_e": -0.89, "reaction_energy_eV": {"r²SCAN+rVV10": -2.14, "rev-vdW-DF2": -1.81, "optB88-vdW": -1.82, "spread": "0.33 eV (15%)"}, "vibrations": "calculated and estimated", "log10_prefactor_per_second_at_250_C": 13.4}, "other_reactions": [{"equation": "HCOOH → CHO₂* + H*, by C–H scission", "doubts": ["Some of these results are doubtful; see the notes after them."], "r²SCAN+rVV10": {"reaction_energy_eV": -1.74}, "notes_on_the_results": {"doubts": ["Another proposed path, which might be lower, came to nothing in DFT.", "Its saddle is very loose, or another motion's.", "Its reaction energy is that of a lower form of the product, to which no way was calculated."]}}]}, "HfO₂": {"cell": "1.19 nm², 105 atoms before the gas, 1×1 k-points and 540 eV", "whole_molecule": {"held_by": "1 bond between its O and the face's Hf and 1 hydrogen bond between its H and the face's O", "shortest_distances_Å": {"its O to the face's Hf": 2.35, "its H to the face's O": 1.43}, "its_most_stretched_bond": "O–H, by 9%", "bader_charge_of_the_bound_molecule_e": -0.05, "binding_energy_eV": {"r²SCAN+rVV10": -1.24, "rev-vdW-DF2": -1.07, "optB88-vdW": -1.17, "HSE06-D3(BJ)": -1.19, "ωB97M-V": -1.19, "spread": "0.17 eV (14%)"}, "vibrations": "calculated", "desorption": {"log10_prefactor_per_second_at_250_C": 17.3, "log10_rate_constant_per_second": {"r²SCAN+rVV10": [3.1, 5.8, 7.6], "rev-vdW-DF2": [5.2, 7.5, 9.1], "optB88-vdW": [3.9, 6.5, 8.2], "HSE06-D3(BJ)": [3.7, 6.3, 8.1], "ωB97M-V": [3.7, 6.3, 8.1], "spread": [2.1, 1.7, 1.5]}}}, "fastest_reaction_by_r²SCAN+rVV10_at_250_C": {"equation": "OH* + HCOOH → O₂CH* + H₂O", "doubts": ["Some of these results are doubtful; see the notes after them."], "sort": "condensation of its O–H with the face's O–H group", "desorption_barrier_of_the_by_product_eV": {"r²SCAN+rVV10": 1.18, "rev-vdW-DF2": 1.02, "optB88-vdW": 1.11, "HSE06-D3(BJ)": 1.05, "ωB97M-V": 1.17, "spread": "0.16 eV (14%)"}, "vibrations": "calculated", "notes_on_the_results": {"doubts": ["No barrier was found on the path to its product, so its rate is an upper limit."]}}, "other_reactions": [{"equation": "HCOOH → O₂CH* + H*, by O–H scission", "doubts": ["Some of these results are doubtful; see the notes after them."], "r²SCAN+rVV10": {"reaction_energy_eV": -1.55}, "notes_on_the_results": {"doubts": ["At 250 °C its product mostly falls back.", "Its saddle is very loose, or another motion's."]}}]}}, "inhibitor_layers": {"Ru(0001)": {"form": "a layer of CHO₂ from HCOOH, held by O–Ru bonds (HCOOH → CHO₂* + ½ H₂)", "height_Å": 3.7, "bonds_to_the_face": {"O–Ru": {"for_each_molecule": 2.0, "mean_Å": 2.08}}, "share_of_the_face_hidden_from_above": 0.96, "widest_opening_from_above_Å": 1.5, "widest_opening_with_one_missing_Å": 2.2, "energy_of_adding_the_first_eV": {"r²SCAN+rVV10": -1.51, "rev-vdW-DF2": -1.3, "optB88-vdW": -1.38, "spread": "0.21 eV (14%)"}, "loss_by_heat": {"equation": "CHO₂* → H* + CO₂", "doubts": ["Some of these results are doubtful; see the notes after them."], "reaction_energy_with_the_by_product_in_the_gas_eV": {"rev-vdW-DF2": 0.89, "optB88-vdW": 0.99}, "vibrations": "calculated", "log10_rate_per_molecule_per_second": {"rev-vdW-DF2": [3.7, 6.8], "optB88-vdW": [1.8, 3.9]}, "notes_on_the_results": {"doubts": ["A stretch of its way has no located saddle, and a higher one may lie there."]}}}, "HfO₂": {"form": "a layer of CHO₂ from HCOOH, held by O–Hf bonds, in place of some of the face's OH (HCOOH + OH* → CHO₂* + H₂O)", "molecules_in_the_cell": 8, "molecules_per_nm2": 6.7, "height_Å": 1.1, "bonds_to_the_face": {"O–Hf": {"for_each_molecule": 2.4, "mean_Å": 2.27}, "C–Hf": {"for_each_molecule": 0.1, "mean_Å": 2.68}}, "share_of_the_face_hidden_from_above": 0.8, "widest_opening_from_above_Å": 2.9, "widest_opening_with_one_missing_Å": 3.1, "energy_of_adding_the_first_eV": {"r²SCAN+rVV10": -0.68, "rev-vdW-DF2": -0.56, "optB88-vdW": -0.63, "HSE06-D3(BJ)": -0.63, "ωB97M-V": -0.67, "spread": "0.12 eV (18%)"}, "loss_by_H₂O": {"equation": "CHO₂* + H₂O → HCOOH + OH*", "doubts": ["Where a top has no imaginary vibration, its softest one is taken as the reaction's.", "Some of these results are doubtful; see the notes after them."], "reaction_energy_with_the_by_product_in_the_gas_eV": {"r²SCAN+rVV10": 0.57, "rev-vdW-DF2": 0.41, "optB88-vdW": 0.51, "HSE06-D3(BJ)": 0.4, "ωB97M-V": 0.64, "spread": "0.24 eV (42%)"}, "vibrations": "calculated", "log10_rate_per_molecule_per_second": {"r²SCAN+rVV10": [-4.4, -3.3, -2.6], "rev-vdW-DF2": [-6.5, -5.1, -4.1], "optB88-vdW": [-6.2, -4.8, -3.8], "HSE06-D3(BJ)": [-6.7, -5.2, -4.1], "ωB97M-V": [-4.3, -3.4]}, "notes_on_the_results": {"doubts": ["A stretch of its way has no located saddle, and a higher one may lie there.", "Its top has no imaginary vibration among the atoms that were moved, so it's very flat, or needs more of the face to move.", "The layer is crowded, in that its weakest molecule gains 0.9 eV less than a lone one in r²SCAN+rVV10. Any one molecule's loss can relieve that, so a fast loss may only thin the layer."]}}}}, "precursor_on_a_full_layer": {"Ru(0001)": {"note": "These take the layer as given, though r²SCAN+rVV10 doesn't show it to stay at 150 or 250 or 350 °C.", "cell": "1.57 nm², with 148 atoms in the slab and its layer, 2×2 k-points and a cutoff of 540 eV", "whole_molecule": {"held_by": "no bond or hydrogen bond, going by distances", "shortest_distances_Å": {"its N to an inhibitor's H": 2.24}, "height_of_its_Hf_above_the_undisturbed_layer's_highest_heavy_atom_Å": 3.9, "bader_charge_of_the_bound_molecule_e": 0.04, "binding_energy_eV": {"r²SCAN+rVV10": -1.12, "rev-vdW-DF2": -0.91, "optB88-vdW": -1.22, "spread": "0.31 eV (28%)"}, "vibrations": "estimated", "desorption": {"log10_prefactor_per_second_at_250_C": 19.1, "log10_rate_constant_per_second": {"r²SCAN+rVV10": [7.1, 9.4, 11.0], "rev-vdW-DF2": [9.6, 11.4, 12.6], "optB88-vdW": [5.9, 8.4, 10.1], "spread": [3.7, 3.0, 2.5]}}}, "fastest_reaction_by_r²SCAN+rVV10_at_250_C": {"equation": "HfCp(NMe₂)₃ → C₁₁H₂₂HfN₃* + H*, by C–H scission", "doubts": ["Some of these results are doubtful; see the notes after them."], "sort": "scission of one of its C–H bonds", "lengths_at_its_top_Å": {"C–H, parting": 1.69}, "reaction_energy_eV": {"r²SCAN+rVV10": 0.02, "rev-vdW-DF2": 0.29, "optB88-vdW": 0.0, "spread": "0.29 eV"}, "vibrations": "estimated", "log10_prefactor_per_second_at_250_C": 11.3, "notes_on_the_results": {"doubts": ["By r²SCAN+rVV10 at 250 °C its H could return within a second, so its rate holds only if that H is carried off.", "Its saddle wasn't followed down to the reactants and the products.", "Its product has a HfC₁₁H₂₂N₃ with no bond to the face or the layer. Whether that would stay wasn't calculated.", "The search moved inhibitors by up to 2.7 Å across the face, and the energies include that. No barrier to those moves was calculated, so the layer may block more than this shows."]}}}, "HfO₂": {"cell": "1.19 nm², with 121 atoms in the slab and its layer, 1×1 k-points and a cutoff of 540 eV", "whole_molecule": {"held_by": "no bond or hydrogen bond, going by distances", "shortest_distances_Å": {"its N to an inhibitor's H": 2.29}, "height_of_its_Hf_above_the_undisturbed_layer's_highest_heavy_atom_Å": 2.6, "bader_charge_of_the_bound_molecule_e": 0.06, "binding_energy_eV": {"r²SCAN+rVV10": -1.05, "rev-vdW-DF2": -0.89, "optB88-vdW": -1.26, "HSE06-D3(BJ)": -1.14, "ωB97M-V": -1.18, "spread": "0.37 eV (35%)"}, "vibrations": "estimated", "desorption": {"log10_prefactor_per_second_at_250_C": 19.1, "log10_rate_constant_per_second": {"r²SCAN+rVV10": [7.9, 10.1, 11.5], "rev-vdW-DF2": [9.8, 11.6, 12.8], "optB88-vdW": [8.1, 9.8], "HSE06-D3(BJ)": [6.8, 9.2, 10.8], "ωB97M-V": [6.4, 8.9, 10.5]}}}, "reactions": "The layer leaves no site for exchange of its NMe₂ with the face's O–H. The clean face's reaction O–H* + HfCp(NMe₂)₃ → O–Hf(NMe₂)₃* + CpH wasn't searched here. The clean face's reaction HfCp(NMe₂)₃ → Hf(C₅H₅)(NMe₂)₂* + NMe₂* wasn't searched here. The products of an attack at the O that anchors the inhibitor, with a ligand going to the face's Hf didn't keep their bonds as DFT relaxed them."}}, "precursor_on_a_layer_with_one_molecule_missing": {"Ru(0001)": {"note": "These take the layer as given, though r²SCAN+rVV10 doesn't show it to stay at 150 or 250 or 350 °C.", "cell": "1.57 nm², with 144 atoms in the slab and its layer, 2×2 k-points and a cutoff of 540 eV", "whole_molecule": {"held_by": "no bond or hydrogen bond, going by distances", "shortest_distances_Å": {"its Hf to an inhibitor's H": 2.98}, "height_of_its_Hf_above_the_undisturbed_layer's_highest_heavy_atom_Å": 3.8, "bader_charge_of_the_bound_molecule_e": 0.03, "binding_energy_eV": {"r²SCAN+rVV10": -1.09, "rev-vdW-DF2": -0.88, "optB88-vdW": -1.2, "spread": "0.32 eV (29%)"}, "vibrations": "estimated", "desorption": {"log10_prefactor_per_second_at_250_C": 19.1, "log10_rate_constant_per_second": {"r²SCAN+rVV10": [7.4, 9.7, 11.2], "rev-vdW-DF2": [9.9, 11.7, 12.9], "optB88-vdW": [6.2, 8.7, 10.3], "spread": [3.7, 3.0, 2.6]}}}, "fastest_reaction_by_r²SCAN+rVV10_at_250_C": {"equation": "HfCp(NMe₂)₃ → C₁₁H₂₂HfN₃* + H*, by C–H scission", "doubts": ["Some of these results are doubtful; see the notes after them."], "sort": "scission of one of its C–H bonds", "lengths_at_its_top_Å": {"C–H, parting": 1.79}, "vibrations": "estimated", "log10_prefactor_per_second_at_250_C": 11.7, "notes_on_the_results": {"doubts": ["By r²SCAN+rVV10 at 250 °C its H could return within a second, so its rate holds only if that H is carried off.", "Its saddle wasn't followed down to the reactants and the products.", "Its product has a HfC₁₁H₂₂N₃ with no bond to the face or the layer. Whether that would stay wasn't calculated.", "The search moved inhibitors by up to 2.0 Å across the face, and the energies include that. No barrier to those moves was calculated, so the layer may block more than this shows."]}}, "other_reactions": [{"equation": "HfCp(NMe₂)₃ → Hf(C₅H₅)(NMe₂)₂* + NMe₂*", "doubts": ["Some of these results are doubtful; see the notes after them."], "notes_on_the_results": {"doubts": ["Its saddle wasn't followed down to the reactants and the products.", "The search moved inhibitors by up to 3.0 Å across the face, and the energies include that. No barrier to those moves was calculated, so the layer may block more than this shows."]}}, {"equation": "[CHO₂]* + HfCp(NMe₂)₃ → NMe₂* + [CHO₂]Hf(C₅H₅)(NMe₂)₂*, where the inhibitor's group is in square brackets"}]}, "HfO₂": {"cell": "1.19 nm², with 119 atoms in the slab and its layer, 1×1 k-points and a cutoff of 540 eV", "not_searched": ["The clean face's reaction O–H* + HfCp(NMe₂)₃ → O–Hf(NMe₂)₃* + CpH wasn't searched here.", "The clean face's reaction HfCp(NMe₂)₃ → Hf(C₅H₅)(NMe₂)₂* + NMe₂* wasn't searched here."], "whole_molecule": {"held_by": "no bond or hydrogen bond, going by distances", "shortest_distances_Å": {"its H to the face's Hf": 3.33}, "height_of_its_Hf_above_the_undisturbed_layer's_highest_heavy_atom_Å": 2.0, "bader_charge_of_the_bound_molecule_e": 0.05, "binding_energy_eV": {"r²SCAN+rVV10": -1.05, "rev-vdW-DF2": -0.84, "optB88-vdW": -1.25, "HSE06-D3(BJ)": -1.1, "ωB97M-V": -1.19, "spread": "0.41 eV (39%)"}, "vibrations": "estimated", "desorption": {"log10_prefactor_per_second_at_250_C": 19.1, "log10_rate_constant_per_second": {"r²SCAN+rVV10": [7.9, 10.0, 11.5], "rev-vdW-DF2": [10.4, 12.1, "at once"], "optB88-vdW": [8.2, 9.9], "HSE06-D3(BJ)": [7.3, 9.6, 11.1], "ωB97M-V": [6.3, 8.8, 10.4]}}}}}, "comparison": {"about": "These are calculated steps on ideal slabs, and no forecast of whether or where a film grows, even where the methods agree. A rule that we built on such steps called 22 of 50 published cases of selective deposition rightly (44%), where always saying “no selectivity” gets 25. What follows comes from the same states as the rates above. The precursor's uptake is how often an empty site gains it for at least a second. Where the bound molecule stays that long, every collision is assumed to count, less any that a calculated saddle before that state turns back. Otherwise it's the collisions times the chance of its likeliest reaction that leaves its central atom there. It has a range where a product can fall back or carry that atom off, or where the whole molecule, if it ignored its neighbours, would fill most sites but leaves within a second, as the further step that uses that state up takes a second or no time. Where r²SCAN+rVV10 has a by-product leave within that second, its calculated exit is the further step, and gives no range. By our own criterion the inhibitor stays where a lone molecule takes the layer's form within 100 s at 100 Pa, and then can't return to the gas within a second. A form that loses an H to a metal, or an acidic one to a bare metallic nitride's N or a metal's adsorbed O (whose hop to the metal is assumed), stays instead unless it's over 0.2 eV uphill in free energy, with that H adsorbed or gone as H₂ at 0.1 Pa, and always where we lack the H's energy. The layer is then taken to be complete, unless heat removes one of its molecules, or takes one over the top of a scission on a metal (other than a β hydrogen's), within a second, which may only thin it, and the precursor then has no rate. Nor has it where a form that wouldn't last crosses such a top, or loses one of two fragments other than H, sooner than it returns to the gas. Otherwise, where no form stays the surface is taken to be clean, though a few molecules may still break there, and where only another form does, whose layer wasn't calculated, the precursor has no rate. A layer is full by our own cut-off on what a further molecule gains, and a missing molecule's site is as it was before the inhibitor came. Further bonds, cross-links and reactions of a molecule's leftover ligands are left out, and only a few sorts of loss were searched. A form that has given off a by-product is assumed not to return, though on a hydroxylated oxide it might, by taking a neighbouring OH's proton.", "the_inhibitor's_fate": {"Ru(0001)": {"r²SCAN+rVV10": ["thins or decomposes", "thins or decomposes", "thins or decomposes"], "rev-vdW-DF2": ["thins or decomposes", "thins or decomposes", "thins or decomposes"]}, "HfO₂": {"note": "These leave out its decomposition, which has no calculated rate.", "r²SCAN+rVV10": ["stays", "stays", "stays"], "rev-vdW-DF2": ["stays", "stays", "stays"], "optB88-vdW": ["stays", "stays", "stays"], "HSE06-D3(BJ)": ["stays", "stays", "stays"], "ωB97M-V": ["stays", "stays", "stays"]}}, "log10_of_the_precursor's_uptake_on_Ru(0001)_over_that_on_HfO₂": {"without the inhibitor": {"r²SCAN+rVV10": [0.0, 0.0, 0.0], "rev-vdW-DF2": [0.0, 0.0, 0.3], "optB88-vdW": [0.0, 0.0, 0.0], "spread": [0.0, 0.0, 0.3]}}, "at_250_C": {"without the inhibitor": "By r²SCAN+rVV10, on Ru(0001) the precursor binds by 3.5 eV and stays, and is assumed to be taken up at every collision, which is an upper limit, as any barrier on its way in is left out. On HfO₂ the precursor is taken up by reacting (O–H* + HfCp(NMe₂)₃ → O–Hf(C₅H₅)(NMe₂)₂* + HNMe₂), at about 10^4 s⁻¹. Its calculated uptake is within tenfold on the two by all 3 methods. It's over 1 s⁻¹ on both by all 3 methods."}}}